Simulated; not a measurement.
{"fragment": "OOH", "formula": "HO2", "covered_by": "(EtCp)*, 3 in the cell, or 1.9 a nm²", "abbreviations": {"EtCp": "ethylcyclopentadienyl, C7H9"}, "face": "Ru(0001)", "about": "Part of a network of reactions for the thermal atomic layer deposition of Ru on itself. The slab was cut from the crystal at rev-vdW-DF2's lattice (a = 2.711, c = 4.276 Å), and is 6.4 Å thick, with its lowest 50% of atoms held. In rev-vdW-DF2's tests of this slab with Cl, CO and an adatom, a finer k-mesh than the energies' moved an energy of adsorption by up to 0.01 eV (0.5%), a wider cell (where the site was the same) by 0.01 eV (0.6%), and more held layers by 0.07 eV (3.3%), where the percentages are of those energies' mean size.", "method": "Plane-wave PAW DFT in our DFT code. rev-vdW-DF2 made the structures and vibrations, from starts that learned potentials proposed, and r²SCAN+rVV10, optB88-vdW and RPBE are single points on those structures. optB88-vdW is close kin to rev-vdW-DF2, so their agreement shows little. RPBE has no dispersion, so it binds large fragments too weakly, to the slab and to each other. A star marks what is adsorbed. Energies are electronic, with no zero-point energy unless they say so. PET-MAD ran with D3 dispersion. The slab is Ru100, with its lowest 50 atoms held, in a cell of 1.59 nm² by 25 Å, with a dipole correction. Its k-mesh is 2×2 shifted for structures and 3×3 shifted for energies, which are extrapolated from a Gaussian smearing of 0.2 eV. Each energy had a search for lower electronic states. rev-vdW-DF2's also tested for a magnet, and the other methods have spin only where it found one. In a bond or a structure the slab's atoms are marked (s) and the layer's (l), and z is from the slab's highest atom under the layer alone. Atoms count as bonded within 1.22 times the sum of their covalent radii plus 0.1 Å, and hollows of different stacking aren't told apart. Wavenumbers are with the slab held still, so by the reduced mass the stretch of a bond to one of its atoms is too low, by up to about half where that atom is much the lighter. The layer is held still too, so the stretch of a heavy atom's bond to one of its light atoms can be several times too low. The layer's copies are spectators, and whatever the equation names is added to them. Every structure has that same count, which stay whole on the slab but are arranged anew, and its energy is taken against the layer alone, as its own search arranged it, which needn't be the lowest way. What is added can squeeze the spectators into the rest of a small cell, which can cost more than on a wide face at this coverage. Only a metal atom that is added, bare or in a complex, may bond to spectators, and not if one of its ligands is their like. Any other bond to one counts as another species, and so as another step. Whether such a layer would form, or last at a process's temperature, isn't tested here.", "the_layer_alone_in_rev-vdW-DF2": {"copies_by_their_bonds": {"C to 1 Ru (×4); C to 2 Ru": 2, "C to 1 Ru (×5)": 1}}, "known_errors": ["Against 9 binding energies of H, O and small molecules on Ru, Rh and Ir, derived from measurements, the mean absolute error was 0.33 eV (29% of the mean size) in rev-vdW-DF2, 0.49 (43%) in r²SCAN+rVV10, 0.33 (29%) in optB88-vdW and 0.29 (25%) in RPBE. In rev-vdW-DF2, all of them were too strong. RPBE's error is mostly that of NH₃ and two alkanes, which it binds too weakly or not at all. In rev-vdW-DF2, 7 differences between them of over 0.2 eV (0.61 on average) were 25% off, and 100% had the right sign. So rev-vdW-DF2 missed our pass mark (0.2 eV and 25%, with differences under 50% off and 85% right in sign). Trends between faces are barely tested. No measured case had a halogen, a precursor or a large ligand, or was on Mo or a compound.", "That check is of clean faces. Among spectators only two values were checked, water's binding among O on Ru and CO's barrier to burning among O on Rh (with 0.44 of a layer, against the measured 0.5), and the mean absolute error was 0.18 eV (20% of the mean size) in rev-vdW-DF2, 0.33 (37%) in r²SCAN+rVV10, 0.18 (21%) in optB88-vdW and 0.27 (30%) in RPBE. These are too few for a pass.", "A lower arrangement may exist. A fragment that is no step's reactant has seldom had such a start.", "Of 161 random states and tops on covered faces, a search twice as long from another seed found one lower by over 0.1 eV for 29 (18%), by 1.12 eV at most, and only a higher one for 25. It found one for 1 of the 2 that had none.", "In 14 random cases with no spin in the narrower cells, VASP's r²SCAN+rVV10 gave the saddles' heights over their two ends within 0.008 eV of this program's on average (1.0% of their mean size), and 0.04 eV at worst."], "search": "The learned potential PET-MAD relaxed 69 starts, and then 64 changes to the lowest. Some were set aside, as it broke up (61 starts); a spectator broke up (3 starts). Another learned potential relaxed the lowest again. DFT relaxed 4 of the proposed structures.", "reaction": "2 H2O(g) → OOH* + 1.5 H2(g)", "its_energy_eV": {"covered": {"rev-vdW-DF2": 2.66, "r²SCAN+rVV10": 2.76, "optB88-vdW": 2.53, "RPBE": 3.56, "range": "1.03 eV, 36% of their mean size (0.23 eV without RPBE)", "signs": "agree"}, "clean": {"rev-vdW-DF2": 2.63, "r²SCAN+rVV10": 2.83, "optB88-vdW": 2.52, "RPBE": 3.23}}, "rise_from_the_clean_face_eV": {"rev-vdW-DF2": 0.03, "r²SCAN+rVV10": -0.08, "optB88-vdW": 0.01, "RPBE": 0.33, "range": "0.41 eV, 364% of their mean size (0.11 eV without RPBE)", "signs": "differ, but only by RPBE's"}, "in_rev-vdW-DF2": {"bonded": "O to 1 Ru", "bonded_on_the_clean_face": "O to 3 Ru", "bonds_to_the_slab_Å": {"O1–Ru(s)": [1.96]}, "own_bonds_Å": {"O1–O2": 1.48, "O2–H3": 1.0}, "bader_charge_e": -0.6, "bader_charges_e": {"O1": -0.49, "O2": -0.59, "H3": 0.48}, "work_function_eV": {"the_layer_alone": 3.76, "with_it": 3.94}, "wavenumbers_cm-1": "64 121 174 259 366 440 648 1256 3093", "to_the_nearest_spectators_Å": ["O1–H(l) 2.11", "O1–H(l) 2.52", "O2–H(l) 2.63"], "structure_Å": "O1 0.00 0.00 1.92; O2 -1.12 -0.59 2.70; H3 -1.64 -1.05 1.97; Ru(s) -0.04 -0.04 -0.03; H(l) 1.51 1.35 2.52; H(l) 2.30 -0.96 2.28; H(l) -3.11 1.12 2.43"}, "notes": ["Some of the clean face's values are from a cell of another width."], "doubts": ["Some of these results are doubtful; see the notes after them."], "notes_on_the_results": {"doubts": ["In rev-vdW-DF2 3 of 4 starts of OOH* didn't stay as they were. The lowest of those became OH* + O*, 2.67 eV below the given state, which may be short-lived.", "OOH* on the clean face has no bond to the surface, but a Bader charge of -0.75 e in rev-vdW-DF2. The energy of such a transfer of charge depends on the cell's area, and these functionals tend to overstate it.", "In rev-vdW-DF2 1 of 3 starts of OOH* on the clean face didn't stay as they were. The lowest of those became OH* + O*, 3.61 eV below the given state, which may be short-lived."]}, "run_times": ["a search for a fragment's layers with the learned potential PET-MAD (244 atoms): 4,527 s on 16 vCPUs (AMD EPYC).", "anneals by molecular dynamics, and relaxations with a learned potential, and not DFT (148 atoms): 138 s on one shared H100.", "relaxations with a learned potential, and not DFT, 2 runs (148 to 151 atoms): 2 to 5 s each on one shared H100.", "rev-vdW-DF2 relaxation of a slab in our DFT code, 8 runs (148 to 151 atoms): 525 to 1,520 s each on 16 vCPUs (AMD EPYC, Intel Xeon).", "rev-vdW-DF2 single point on a slab in our DFT code, with a search for lower electronic states, 4 runs (148 to 151 atoms): 71 to 1,714 s each on 16 vCPUs (AMD EPYC, Intel Xeon).", "a search for a fragment's poses with the learned potential PET-MAD (103 atoms): 250 s on 16 vCPUs (Intel Xeon).", "a search for a fragment's poses among spectators with the learned potential PET-MAD (151 atoms): 1,506 s on 16 vCPUs (AMD EPYC).", "r²SCAN+rVV10 single point on a slab in our DFT code, with a search for lower electronic states, 2 runs (148 to 151 atoms): 371 to 396 s each on 16 vCPUs (AMD EPYC).", "optB88-vdW single point on a slab in our DFT code, with a search for lower electronic states, 2 runs (148 to 151 atoms): 152 to 160 s each on 16 vCPUs (AMD EPYC, Intel Xeon).", "RPBE single point on a slab in our DFT code, with a search for lower electronic states, 2 runs (148 to 151 atoms): 97 to 136 s each on 16 vCPUs (AMD EPYC, Intel Xeon).", "rev-vdW-DF2 force constants of an adsorbate by finite differences in our DFT code (151 atoms): 1,325 s on 16 vCPUs (Intel Xeon)."]}